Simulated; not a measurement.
{"formula": "Sc2V3Ge4", "space_group": "P2_1/c", "property": "magnetic ground state among collinear orders", "method": {"name": "r²SCAN", "program": "dft", "known_error": "On metals of V to Ni other than oxides and halides in our tests, it told rightly whether a magnet has a net moment or is an antiferromagnet in 82 of 96, made strong magnets' net moments 14% too large on average, and gave moments to 13 of 22 that have no magnetic order. Its competing phases and elements may have used any of our builds. Put on one zero, their energies agreed within 0.13 meV per atom in nine of ten, but about one magnetic run in fifty ended in another state."}, "notes": ["The moments are spins alone, and a site's is that within a sphere whose radius is about 0.4 of its atom's shortest bond.", "A label such as V1 counts that element's sites, in the structure's order.", "Plain r²SCAN's moments in the antiferromagnetic metals that we tested were about right where the measured ones are large, but 1 to 2 μB too high where those are about 2 μB or less. Plain r²SCAN also gives moments, small or large, to many metals that have no magnetic order."], "caution": "Some of these results are doubtful; see the notes after them.", "structure": {"cell": {"a": 6.785, "b": 6.791, "c": 6.643, "beta": 109.79}, "sites": [["Sc", "4e", 0.3129, 0.172, 0.4441], ["V", "2a", 0, 0, 0], ["V", "4e", 0.2455, 0.6718, 0.2536], ["Ge", "4e", 0.0063, 0.1341, 0.6353], ["Ge", "4e", 0.4162, 0.54, 0.6468]], "relaxed_in": "r²SCAN", "starting_structure": "a calculated one from the Alexandria database"}, "values": {"magnetic_order": "antiferromagnetic", "kind_of_order_is_decided_in_this_method": true, "net_moment_μB_per_formula_unit": 0.0, "site_moments_μB": {"V1": [1.38, -1.38], "V2": [0.96, -0.96]}, "list_of_orders": [{"order": "the ground state's order (spins opposed in all of the V1–V2 pairs at 2.92 Å, none of the V2–V2 pairs at 4.49 Å and all at 4.51 Å)", "energy_meV_per_magnetic_atom": -37}, {"order": "spins opposed in all of the V1–V2 pairs at 2.92 Å, none of the V2–V2 pairs at 4.49 Å and none at 4.51 Å (0.7 to 1.2 μB on V)", "energy_meV_per_magnetic_atom": -27}, {"order": "spins opposed in half of the V1–V2 pairs at 2.92 Å, none of the V2–V2 pairs at 4.49 Å and all at 4.51 Å (0.2 to 0.7 μB on V)", "energy_meV_per_magnetic_atom": -4.3}, {"order": "no moments", "energy_meV_per_magnetic_atom": 0}]}, "ground_state": {"method": "r²SCAN", "program": "dft", "energy_above_hull_meV_per_atom": 0}, "notes_on_the_results": {"notes": ["By their coarse meshes of k-points, the list's energies can be several meV off.", "Spins are opposed in all of the V1–V2 pairs at 2.94 Å and in none of the V2–V2 pairs at 3.49 Å. The spins form alternating (100) layers, 1.6 to 3.2 Å apart. Only some starts reach its moments, and DFT often gives such a metal moments that the real one lacks, so this one's may not be real.", "This is the lowest state found from 20 collinear starts. The list's distances and energies, per V, are from rougher runs with fewer k-points, on the structure relaxed from parallel spins. With the two compared states relaxed and with the full k-points, this state lies 44 meV per V below the state without moments. The list leaves out further states, from −3.8 up."]}}